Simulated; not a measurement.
{"subject": "A step of wet etching: the Si–O bond of SiF₃–OSi(OH)₃, attacked in water by HF₂⁻ with NH₄⁺, with 3 further water molecules", "context": "The cluster is a free molecule that stands for one site of SiO₂, with no lattice to hold it. The etchant is met in buffered HF. Clusters and etchants are crossed systematically, so this needn't be a workable etch, and one step's rate isn't a film's etch rate.", "cluster_smiles": "O[Si](O)(O)[O:2][Si:1](F)(F)F", "etchant_smiles": "[F-:3].F.[NH4+]", "numbered_atoms": "1 is the centre, 2 leaves it, and 3 or an atom like it attacks. Protons on N, O, S and halogens are free to move, so the names are of the starting forms.", "total_charge": 0, "method": {"search": "A learned potential (OrbMol-v2), with a correction for the solvent that we fitted to DFT, searched at random for the complexes, intermediates and saddles, with protons passing directly or by way of the other molecules. It kept only paths on which the named etchant breaks the named bond, though a water may bind the centre too, and which leave the cluster's other bonds whole. So an attack by another of the molecules, on another bond or on a capping group may be faster. Most of that search ran on a quicker network that we taught to copy the potential, which then refined the lowest. All structures are closed shells, so no path by way of radicals, or of the solid's own electrons and holes, was searched.", "structures_and_vibrations": "B3LYP-D4 in PySCF, in a C-PCM continuum of water with SMD's radii (but at least 2 Å for metals), then converged the lowest candidates, followed each saddle downhill to both its ends by relaxations in short steps, and gave the vibrations, by differences of its forces. Its basis is def2-SVP on H to F, and def2-TZVP on heavier atoms without the main groups' f functions, with diffuse functions on N, chalcogens and halogens. Every structure, vibration and energy here is from DFT or beyond. ", "energies": "Final energies are single points by PySCF, in the def2-TZVPD basis with density fitting, in SMD's continuum of water at 25 °C, with SMD18's radii for Br and I and at least 2 Å for each metal. Elements past Kr have def2's scalar-relativistic core potentials, and there is no other relativity, no spin–orbit coupling and no counterpoise correction. The second continuum is C-PCM, with 1.2 times the van der Waals radii (1.32 Å for H, and at least 2.4 Å for metals) and no surface tensions. The values in a vacuum are on the same structures. There most ions with two or more negative charges don't bind their last electrons, which only the basis holds in. CCSD(T) is a composite estimate of its basis limit in a vacuum, with ωB97M-V's solvation energy added: Hartree–Fock in quadruple zeta, MP2's correlation extrapolated from triple and quadruple zeta (both by PySCF), and Psi4's DLPNO-CCSD(T) less its local MP2 in triple zeta, with its normal cut-offs, but for a tight one on pairs and looser ones on triples. The bases are jun-cc-pV(n+d)Z for H, B to F and Al to Cl, cc-pwCVnZ for the d block, and aug-cc-pwCVnZ less its highest diffuse shell for the heavier p block, with core potentials from Cu on. The d block's outer cores and the heavier p block's d shells are correlated, and other cores are frozen. On 14 small reactions of ours, the local approximation was 0.014 eV (0.6% of their mean size) from canonical CCSD(T) on average, and at most 0.04 eV (3%), and bound every complex a little too weakly.", "charges_and_bond_orders": "Charges, Wiberg's bond orders (both in intrinsic atomic orbitals) and frontier levels are ωB97M-V's in SMD. Atoms are numbered by their lines in that point's own structure, and angles are in degrees.", "free_energies": "A free energy adds to each method's energy the zero-point and thermal terms of a rigid rotor and harmonic oscillator, with Grimme's free-rotor entropy for soft modes, at 1 mol/L. Each state is the lowest arrangement that was found for it, with no symmetry number or entropy of conformers, so values are for one bond. Changes of conformer and of hydrogen bonds, the moves of protons away from an intermediate's centre or within the reactants' and products' complexes, and a metal's uptake of water are all taken to be fast.", "barriers_and_rates": "The barrier is the largest rise in free energy along the path, from the separate reactants, their complex, or any intermediate that is reached before that rise's top. B3LYP-D4, with estimated thermal terms, judges which minima off the path are so reached. But where such a minimum seemed deep enough to raise the barrier, and its way in lay within about 30 kJ/mol of that top, ωB97M-V at 25 °C settles it for all methods. Every method's barrier is along the path that is lowest by ωB97M-V, which needn't be its own lowest. Rates are Eyring's, with no tunnelling or recrossing. The continuum is that of pure water at 25 °C at every temperature, which is a rough stand-in for a hot or concentrated bath, and its own entropy is counted in the energy. Bringing molecules together costs a gas's entropy here, so a barrier from the separate reactants probably grows too fast with temperature, by roughly 15 kJ/mol in 100 K, and these rates give no reliable activation energy."}, "known_errors": "These calculations missed their check against measurements, in every method. On 31 measured rates of molecules in water, ωB97M-V's barriers are 13 kJ/mol (17%) off on average, which is over a hundredfold in rate. It orders 49 of 53 clearly different pairs of molecules' rates rightly, but its differences are about as far off as the measured ones are large. Against 19 etch rates of Si, Ge and their compounds, each taken as one site's barrier, it's 27 kJ/mol (30%) off, and orders only 16 of 21 clear pairs rightly, so it doesn't predict selectivities. Its 22 activation energies are 30 kJ/mol (51%) too low on average. No molecule tested an oxidation, fluoride's attack on Si, or any bond of Si or Ge but Si–O, and nothing tested HfO₂, ZrO₂, a low-k film or any III–V compound but AlN. For Si–O bonds, ωB97M-V's barriers are 13 kJ/mol (19%) too high on average for four methylsiloxanes with H₃O⁺ and OH⁻, but 30 (30%) too low against six etch rates of silica. In our own tests, three new searches in place of the one, with an earlier and less thorough way of following them up, moved 102 barriers by 4 kJ/mol (6%) on average, 13 of them by over 10, and by at most 26. Converging and vibrating the structures again in a triple-zeta basis on every atom moved 21 smaller cases' barriers by 1.2 kJ/mol (1.4%) on average, and by at most 4. The forces leave out the grid's response. Adding it, on a finer grid, moved 34 structures' free energies by 0.3 kJ/mol on average (0.4% of a typical barrier), and by at most 3.", "separate_reactants": {"about": "The zero of every level is the cluster alone at 1 mol/L, and the etchant together with its waters at 1 mol/L, each in the continuum. That leaves out the coming together of HF₂⁻ and NH₄⁺ from a dilute bath, whose free energy is +11 kJ/mol by ωB97M-V at 1 mol/L, from three waters round each.", "cluster": {"centre": "Si6", "centre's_charge": 2.16, "centre's_neighbours": [{"atoms": "Si6–O5", "group": "O(Si), which leaves", "length_ang": 1.58, "bond_order": 0.79, "charge": -1.03, "hydrogen_bonds_accepted": 0}, {"atoms": "Si6–F7", "group": "F", "length_ang": 1.584, "bond_order": 0.66, "charge": -0.57, "hydrogen_bonds_accepted": 0, "angle_from_the_leaving_atom": 112}, {"atoms": "Si6–F8", "group": "F", "length_ang": 1.582, "bond_order": 0.67, "charge": -0.57, "hydrogen_bonds_accepted": 0, "angle_from_the_leaving_atom": 111}, {"atoms": "Si6–F9", "group": "F", "length_ang": 1.584, "bond_order": 0.66, "charge": -0.57, "hydrogen_bonds_accepted": 0, "angle_from_the_leaving_atom": 112}], "highest_filled_eV": -11.769, "lowest_empty_eV": 0.443, "imaginary_modes_counted_as_real_per_cm": ["36i"]}, "etchant_with_its_waters": {"molecules": "HF₂⁻ + NH₄⁺ + 3 H₂O", "highest_filled_eV": -11.541}}, "mechanism": "associative: the centre takes a new group, and the bond breaks afterwards", "lowest_path_found": [{"point": "the reactants' complex", "molecules": "Si₂H₃O₄F₃ + HF₂⁻ + NH₄⁺ + 3 H₂O", "free_energy_at_25_C_kJ_per_mol": {"ωB97M-V": 8.7, "PBE0-D3(BJ)": 5.5, "r²SCAN-D4": 0.3, "LC-ωPBE-D3(BJ)": 11.3, "ωB97M-V in C-PCM": 11.7}, "energy_without_thermal_terms_by_ωB97M-V_kJ_per_mol": -60.4, "centre": "Si6", "centre's_charge": 2.14, "centre's_neighbours": [{"atoms": "Si6–O5", "group": "O(Si), which leaves", "length_ang": 1.577, "bond_order": 0.81, "charge": -1.02, "hydrogen_bonds_accepted": 0}, {"atoms": "Si6–F7", "group": "F", "length_ang": 1.586, "bond_order": 0.65, "charge": -0.57, "hydrogen_bonds_accepted": 0, "angle_from_the_leaving_atom": 113}, {"atoms": "Si6–F8", "group": "F", "length_ang": 1.584, "bond_order": 0.66, "charge": -0.56, "hydrogen_bonds_accepted": 0, "angle_from_the_leaving_atom": 113}, {"atoms": "Si6–F9", "group": "F", "length_ang": 1.587, "bond_order": 0.66, "charge": -0.57, "hydrogen_bonds_accepted": 0, "angle_from_the_leaving_atom": 111}]}, {"point": "saddle 1", "what": "Between the two ends of its descents, Si6–F10 forms and H19 moves from F10 to F11.", "unstable_mode_per_cm": "94i", "that_mode_mostly_changes": ["Si6–F10"], "free_energy_at_25_C_kJ_per_mol": {"ωB97M-V": 13.6, "PBE0-D3(BJ)": 15.2, "r²SCAN-D4": 7.6, "LC-ωPBE-D3(BJ)": 19.4, "ωB97M-V in C-PCM": 16.5}, "energy_without_thermal_terms_by_ωB97M-V_kJ_per_mol": -55.9, "centre": "Si6", "centre's_charge": 2.1, "centre's_neighbours": [{"atoms": "Si6–O5", "group": "O(Si), which leaves", "length_ang": 1.589, "bond_order": 0.77, "charge": -1.02, "hydrogen_bonds_accepted": 0}, {"atoms": "Si6–F7", "group": "F", "length_ang": 1.592, "bond_order": 0.65, "charge": -0.57, "hydrogen_bonds_accepted": 0, "angle_from_the_leaving_atom": 118}, {"atoms": "Si6–F8", "group": "F", "length_ang": 1.592, "bond_order": 0.65, "charge": -0.57, "hydrogen_bonds_accepted": 0, "angle_from_the_leaving_atom": 118}, {"atoms": "Si6–F9", "group": "F", "length_ang": 1.616, "bond_order": 0.61, "charge": -0.6, "hydrogen_bonds_accepted": 0, "angle_from_the_leaving_atom": 103}, {"atoms": "Si6–F10", "group": "F", "length_ang": 2.33, "bond_order": 0.17, "charge": -0.58, "hydrogen_bonds_accepted": 2, "angle_from_the_leaving_atom": 83}], "other_changing_bonds": [{"atoms": "F10–H19", "length_ang": 1.255, "bond_order": 0.31}, {"atoms": "F11–H19", "length_ang": 1.055, "bond_order": 0.5}]}, {"point": "intermediate 1", "what": "an adduct", "molecules": "Si₂H₃O₄F₄⁻ + F⁻ + NH₄⁺ + H₃O⁺ + 2 H₂O", "free_energy_at_25_C_kJ_per_mol": {"ωB97M-V": -23.6, "PBE0-D3(BJ)": -24.4, "r²SCAN-D4": -32.9, "LC-ωPBE-D3(BJ)": -24.4, "ωB97M-V in C-PCM": -14.0}, "energy_without_thermal_terms_by_ωB97M-V_kJ_per_mol": -100.6, "centre": "Si6", "centre's_charge": 2.05, "centre's_neighbours": [{"atoms": "Si6–O5", "group": "O(Si), which leaves", "length_ang": 1.645, "bond_order": 0.68, "charge": -1.03, "hydrogen_bonds_accepted": 0}, {"atoms": "Si6–F7", "group": "F", "length_ang": 1.63, "bond_order": 0.61, "charge": -0.6, "hydrogen_bonds_accepted": 0, "angle_from_the_leaving_atom": 120}, {"atoms": "Si6–F8", "group": "F", "length_ang": 1.685, "bond_order": 0.53, "charge": -0.63, "hydrogen_bonds_accepted": 0, "angle_from_the_leaving_atom": 94}, {"atoms": "Si6–F9", "group": "F", "length_ang": 1.629, "bond_order": 0.6, "charge": -0.6, "hydrogen_bonds_accepted": 0, "angle_from_the_leaving_atom": 120}, {"atoms": "Si6–F11", "group": "F", "length_ang": 1.734, "bond_order": 0.47, "charge": -0.6, "hydrogen_bonds_accepted": 2, "angle_from_the_leaving_atom": 90}]}, {"point": "saddle 2", "what": "Between the two ends of its descents, Si6–F10 forms and H27 moves from F10 to O14.", "unstable_mode_per_cm": "114i", "that_mode_mostly_changes": ["Si6–F10", "F10–H27", "O14–H27"], "free_energy_at_25_C_kJ_per_mol": {"ωB97M-V": -6.8, "PBE0-D3(BJ)": 3.3, "r²SCAN-D4": -12.0, "LC-ωPBE-D3(BJ)": -0.6, "ωB97M-V in C-PCM": 10.2}, "energy_without_thermal_terms_by_ωB97M-V_kJ_per_mol": -83.6, "centre": "Si6", "centre's_charge": 2.02, "centre's_neighbours": [{"atoms": "Si6–O5", "group": "O(Si), which leaves", "length_ang": 1.702, "bond_order": 0.61, "charge": -1.02, "hydrogen_bonds_accepted": 1}, {"atoms": "Si6–F7", "group": "F", "length_ang": 1.686, "bond_order": 0.52, "charge": -0.62, "hydrogen_bonds_accepted": 1, "angle_from_the_leaving_atom": 89}, {"atoms": "Si6–F8", "group": "F", "length_ang": 1.635, "bond_order": 0.58, "charge": -0.61, "hydrogen_bonds_accepted": 0, "angle_from_the_leaving_atom": 103}, {"atoms": "Si6–F9", "group": "F", "length_ang": 1.656, "bond_order": 0.58, "charge": -0.61, "hydrogen_bonds_accepted": 0, "angle_from_the_leaving_atom": 156}, {"atoms": "Si6–F10", "group": "F", "length_ang": 2.564, "bond_order": 0.1, "charge": -0.58, "hydrogen_bonds_accepted": 2, "angle_from_the_leaving_atom": 78}, {"atoms": "Si6–F11", "group": "F", "length_ang": 1.682, "bond_order": 0.53, "charge": -0.62, "hydrogen_bonds_accepted": 0, "angle_from_the_leaving_atom": 90}], "other_changing_bonds": [{"atoms": "F10–H27", "length_ang": 1.152, "bond_order": 0.4}, {"atoms": "O14–H27", "length_ang": 1.198, "bond_order": 0.43}]}, {"point": "intermediate 2", "what": "an adduct", "molecules": "Si₂H₃O₄F₅²⁻ + NH₄⁺ + H₃O⁺ + 2 H₂O", "free_energy_at_25_C_kJ_per_mol": {"ωB97M-V": -32.0, "PBE0-D3(BJ)": -20.8, "r²SCAN-D4": -36.9, "LC-ωPBE-D3(BJ)": -25.3, "ωB97M-V in C-PCM": -18.8}, "energy_without_thermal_terms_by_ωB97M-V_kJ_per_mol": -122.2, "centre": "Si6", "centre's_charge": 1.98, "centre's_neighbours": [{"atoms": "Si6–O5", "group": "O(Si), which leaves", "length_ang": 1.742, "bond_order": 0.54, "charge": -1.04, "hydrogen_bonds_accepted": 0}, {"atoms": "Si6–F7", "group": "F", "length_ang": 1.726, "bond_order": 0.48, "charge": -0.63, "hydrogen_bonds_accepted": 1, "angle_from_the_leaving_atom": 90}, {"atoms": "Si6–F8", "group": "F", "length_ang": 1.718, "bond_order": 0.49, "charge": -0.63, "hydrogen_bonds_accepted": 1, "angle_from_the_leaving_atom": 92}, {"atoms": "Si6–F9", "group": "F", "length_ang": 1.695, "bond_order": 0.52, "charge": -0.65, "hydrogen_bonds_accepted": 0, "angle_from_the_leaving_atom": 179}, {"atoms": "Si6–F10", "group": "F", "length_ang": 1.729, "bond_order": 0.47, "charge": -0.61, "hydrogen_bonds_accepted": 1, "angle_from_the_leaving_atom": 89}, {"atoms": "Si6–F11", "group": "F", "length_ang": 1.729, "bond_order": 0.47, "charge": -0.61, "hydrogen_bonds_accepted": 1, "angle_from_the_leaving_atom": 91}]}, {"point": "saddle 3", "what": "Between the two ends of its descents, H27 moves from O14 to O5.", "unstable_mode_per_cm": "564i", "that_mode_mostly_changes": ["O14–H27", "O5–H27"], "free_energy_at_25_C_kJ_per_mol": {"ωB97M-V": -34.5, "PBE0-D3(BJ)": -23.9, "r²SCAN-D4": -39.2, "LC-ωPBE-D3(BJ)": -27.3, "ωB97M-V in C-PCM": -22.5}, "energy_without_thermal_terms_by_ωB97M-V_kJ_per_mol": -115.3, "note": "By ωB97M-V, with the thermal terms, it lies under a neighbouring minimum, and so is no barrier from that side.", "centre": "Si6", "centre's_charge": 2.0, "centre's_neighbours": [{"atoms": "Si6–O5", "group": "OH(Si), which leaves", "length_ang": 1.882, "bond_order": 0.41, "charge": -0.91, "hydrogen_bonds_accepted": 0}, {"atoms": "Si6–F7", "group": "F", "length_ang": 1.706, "bond_order": 0.49, "charge": -0.63, "hydrogen_bonds_accepted": 0, "angle_from_the_leaving_atom": 87}, {"atoms": "Si6–F8", "group": "F", "length_ang": 1.71, "bond_order": 0.49, "charge": -0.63, "hydrogen_bonds_accepted": 1, "angle_from_the_leaving_atom": 88}, {"atoms": "Si6–F9", "group": "F", "length_ang": 1.678, "bond_order": 0.54, "charge": -0.64, "hydrogen_bonds_accepted": 0, "angle_from_the_leaving_atom": 179}, {"atoms": "Si6–F10", "group": "F", "length_ang": 1.71, "bond_order": 0.49, "charge": -0.61, "hydrogen_bonds_accepted": 1, "angle_from_the_leaving_atom": 89}, {"atoms": "Si6–F11", "group": "F", "length_ang": 1.678, "bond_order": 0.53, "charge": -0.64, "hydrogen_bonds_accepted": 0, "angle_from_the_leaving_atom": 88}], "other_changing_bonds": [{"atoms": "O5–H27", "length_ang": 1.186, "bond_order": 0.43}, {"atoms": "O14–H27", "length_ang": 1.24, "bond_order": 0.39}]}, {"point": "intermediate 3", "what": "an adduct", "molecules": "Si₂H₄O₄F₅⁻ + NH₄⁺ + 3 H₂O", "free_energy_at_25_C_kJ_per_mol": {"ωB97M-V": -41.1, "PBE0-D3(BJ)": -27.6, "r²SCAN-D4": -41.9, "LC-ωPBE-D3(BJ)": -31.9, "ωB97M-V in C-PCM": -33.4}, "energy_without_thermal_terms_by_ωB97M-V_kJ_per_mol": -125.7, "centre": "Si6", "centre's_charge": 2.01, "centre's_neighbours": [{"atoms": "Si6–O5", "group": "OH(Si), which leaves", "length_ang": 1.933, "bond_order": 0.36, "charge": -0.85, "hydrogen_bonds_accepted": 0}, {"atoms": "Si6–F7", "group": "F", "length_ang": 1.699, "bond_order": 0.5, "charge": -0.62, "hydrogen_bonds_accepted": 1, "angle_from_the_leaving_atom": 86}, {"atoms": "Si6–F8", "group": "F", "length_ang": 1.703, "bond_order": 0.49, "charge": -0.61, "hydrogen_bonds_accepted": 1, "angle_from_the_leaving_atom": 87}, {"atoms": "Si6–F9", "group": "F", "length_ang": 1.667, "bond_order": 0.55, "charge": -0.63, "hydrogen_bonds_accepted": 0, "angle_from_the_leaving_atom": 179}, {"atoms": "Si6–F10", "group": "F", "length_ang": 1.674, "bond_order": 0.53, "charge": -0.64, "hydrogen_bonds_accepted": 0, "angle_from_the_leaving_atom": 87}, {"atoms": "Si6–F11", "group": "F", "length_ang": 1.699, "bond_order": 0.5, "charge": -0.62, "hydrogen_bonds_accepted": 1, "angle_from_the_leaving_atom": 87}]}, {"point": "saddle 4", "what": "Between the two ends of its descents, Si6–O5 breaks.", "unstable_mode_per_cm": "51i", "that_mode_mostly_changes": ["O5–Si6"], "free_energy_at_25_C_kJ_per_mol": {"ωB97M-V": -27.3, "PBE0-D3(BJ)": -16.9, "r²SCAN-D4": -27.6, "LC-ωPBE-D3(BJ)": -15.4, "ωB97M-V in C-PCM": -21.3}, "energy_without_thermal_terms_by_ωB97M-V_kJ_per_mol": -108.5, "centre": "Si6", "centre's_charge": 2.09, "centre's_neighbours": [{"atoms": "Si6–O5", "group": "OH(Si), which leaves", "length_ang": 3.144, "bond_order": 0.03, "charge": -0.92, "hydrogen_bonds_accepted": 0}, {"atoms": "Si6–F7", "group": "F", "length_ang": 1.634, "bond_order": 0.6, "charge": -0.6, "hydrogen_bonds_accepted": 0, "angle_from_the_leaving_atom": 70}, {"atoms": "Si6–F8", "group": "F", "length_ang": 1.711, "bond_order": 0.5, "charge": -0.6, "hydrogen_bonds_accepted": 2, "angle_from_the_leaving_atom": 81}, {"atoms": "Si6–F9", "group": "F", "length_ang": 1.618, "bond_order": 0.61, "charge": -0.6, "hydrogen_bonds_accepted": 0, "angle_from_the_leaving_atom": 174}, {"atoms": "Si6–F10", "group": "F", "length_ang": 1.64, "bond_order": 0.58, "charge": -0.59, "hydrogen_bonds_accepted": 0, "angle_from_the_leaving_atom": 67}, {"atoms": "Si6–F11", "group": "F", "length_ang": 1.662, "bond_order": 0.56, "charge": -0.63, "hydrogen_bonds_accepted": 0, "angle_from_the_leaving_atom": 91}]}, {"point": "the products' complex", "molecules": "SiF₅⁻ + SiH₄O₄ + NH₄⁺ + 3 H₂O", "free_energy_at_25_C_kJ_per_mol": {"ωB97M-V": -30.5, "PBE0-D3(BJ)": -22.3, "r²SCAN-D4": -30.9, "LC-ωPBE-D3(BJ)": -20.2, "ωB97M-V in C-PCM": -23.9}, "energy_without_thermal_terms_by_ωB97M-V_kJ_per_mol": -109.8, "centre": "Si6", "centre's_charge": 2.1, "centre's_neighbours": [{"atoms": "Si6–O5", "group": "OH(Si), which leaves", "length_ang": 3.608, "bond_order": 0, "charge": -0.93, "hydrogen_bonds_accepted": 0}, {"atoms": "Si6–F7", "group": "F", "length_ang": 1.626, "bond_order": 0.6, "charge": -0.6, "hydrogen_bonds_accepted": 0}, {"atoms": "Si6–F8", "group": "F", "length_ang": 1.716, "bond_order": 0.49, "charge": -0.6, "hydrogen_bonds_accepted": 2}, {"atoms": "Si6–F9", "group": "F", "length_ang": 1.621, "bond_order": 0.61, "charge": -0.6, "hydrogen_bonds_accepted": 0}, {"atoms": "Si6–F10", "group": "F", "length_ang": 1.63, "bond_order": 0.6, "charge": -0.59, "hydrogen_bonds_accepted": 0}, {"atoms": "Si6–F11", "group": "F", "length_ang": 1.664, "bond_order": 0.56, "charge": -0.63, "hydrogen_bonds_accepted": 0}]}], "barrier": {"at_25_C_kJ_per_mol": {"ωB97M-V": 16.8, "PBE0-D3(BJ)": 27.7, "r²SCAN-D4": 20.9, "LC-ωPBE-D3(BJ)": 23.8, "ωB97M-V in C-PCM": 24.3}, "range_over_the_methods_kJ_per_mol": 10.9, "that_range_as_percent_of_ωB97M-V's_barrier": 65, "by_ωB97M-V_it_runs": "from intermediate 1 to saddle 2", "its_parts_by_ωB97M-V_kJ_per_mol": {"energy_in_a_vacuum": 124.2, "the_continuum": -107.2, "zero_point_energy": -3.3, "thermal_enthalpy": -2.0, "minus_T_times_entropy": 5.1}, "the_same_rise_by_the_structures'_B3LYP-D4_kJ_per_mol": 29.3}, "rates": [{"celsius": 25, "barrier_by_ωB97M-V_kJ_per_mol": 16.8, "log10_of_the_rate_per_second_with_1_mol_per_L_of_etchant_with_its_parts_together": {"ωB97M-V": 9.9, "PBE0-D3(BJ)": 7.9, "r²SCAN-D4": 9.1, "LC-ωPBE-D3(BJ)": 8.6, "ωB97M-V in C-PCM": 8.5}}, {"celsius": 80, "barrier_by_ωB97M-V_kJ_per_mol": 25.1, "log10_of_the_rate_per_second_with_1_mol_per_L_of_etchant_with_its_parts_together": {"ωB97M-V": 9.1, "PBE0-D3(BJ)": 8.7, "r²SCAN-D4": 9.7, "LC-ωPBE-D3(BJ)": 8.3, "ωB97M-V in C-PCM": 8.7}}], "other_minima": [{"point": "intermediate 4", "what": "an adduct", "molecules": "Si₂H₅O₅F₄⁻ + HF + NH₄⁺ + 2 H₂O", "free_energy_at_25_C_kJ_per_mol": {"ωB97M-V": -18.6, "PBE0-D3(BJ)": -4.5, "r²SCAN-D4": -17.0, "LC-ωPBE-D3(BJ)": -11.5, "ωB97M-V in C-PCM": -10.7}, "energy_without_thermal_terms_by_ωB97M-V_kJ_per_mol": -104.1, "centre": "Si6", "centre's_charge": 1.97, "centre's_neighbours": [{"atoms": "Si6–O5", "group": "O(Si), which leaves", "length_ang": 1.715, "bond_order": 0.57, "charge": -1.05, "hydrogen_bonds_accepted": 0}, {"atoms": "Si6–F7", "group": "F", "length_ang": 1.69, "bond_order": 0.52, "charge": -0.62, "hydrogen_bonds_accepted": 1, "angle_from_the_leaving_atom": 95}, {"atoms": "Si6–F8", "group": "F", "length_ang": 1.685, "bond_order": 0.53, "charge": -0.64, "hydrogen_bonds_accepted": 0, "angle_from_the_leaving_atom": 172}, {"atoms": "Si6–F9", "group": "F", "length_ang": 1.72, "bond_order": 0.48, "charge": -0.62, "hydrogen_bonds_accepted": 1, "angle_from_the_leaving_atom": 91}, {"atoms": "Si6–F11", "group": "F", "length_ang": 1.712, "bond_order": 0.49, "charge": -0.62, "hydrogen_bonds_accepted": 1, "angle_from_the_leaving_atom": 90}, {"atoms": "Si6–O14", "group": "OH₂", "length_ang": 1.914, "bond_order": 0.38, "charge": -0.68, "hydrogen_bonds_accepted": 0, "angle_from_the_leaving_atom": 87}]}], "ways_into_side_wells": [{"from": "the reactants' complex", "to": "an adduct", "point": "held point 1", "what": "No lower saddle was found for this part, in which Si6–O14 forms. In its place this is the structure relaxed with Si6–O14 held apart, from which DFT falls to the bonded side when it's let go.", "force_left_on_that_bond_eV_per_ang": 0.05, "free_energy_at_25_C_kJ_per_mol": {"ωB97M-V": 27.1, "PBE0-D3(BJ)": 23.5, "r²SCAN-D4": 20.4, "LC-ωPBE-D3(BJ)": 27.6, "ωB97M-V in C-PCM": 30.8}, "energy_without_thermal_terms_by_ωB97M-V_kJ_per_mol": -38.2, "centre": "Si6", "centre's_charge": 2.14, "centre's_neighbours": [{"atoms": "Si6–O5", "group": "O(Si), which leaves", "length_ang": 1.579, "bond_order": 0.79, "charge": -1.02, "hydrogen_bonds_accepted": 0}, {"atoms": "Si6–F7", "group": "F", "length_ang": 1.588, "bond_order": 0.66, "charge": -0.57, "hydrogen_bonds_accepted": 0, "angle_from_the_leaving_atom": 111}, {"atoms": "Si6–F8", "group": "F", "length_ang": 1.581, "bond_order": 0.67, "charge": -0.56, "hydrogen_bonds_accepted": 0, "angle_from_the_leaving_atom": 112}, {"atoms": "Si6–F9", "group": "F", "length_ang": 1.582, "bond_order": 0.67, "charge": -0.56, "hydrogen_bonds_accepted": 0, "angle_from_the_leaving_atom": 113}, {"atoms": "Si6–O14", "group": "OH₂", "length_ang": 3.368, "bond_order": 0.03, "charge": -0.85, "hydrogen_bonds_accepted": 0, "angle_from_the_leaving_atom": 76}]}, {"from": "an adduct", "to": "an adduct", "point": "saddle 5", "what": "Between the two ends of its descents, H25 moves from F11 to F10, H27 moves from O14 to O15 and H29 moves from O15 to O13.", "unstable_mode_per_cm": "584i", "that_mode_mostly_changes": ["O15–H27", "O14–H27"], "free_energy_at_25_C_kJ_per_mol": {"ωB97M-V": 13.6, "PBE0-D3(BJ)": 8.1, "r²SCAN-D4": -1.2, "LC-ωPBE-D3(BJ)": 9.7, "ωB97M-V in C-PCM": 23.1}, "energy_without_thermal_terms_by_ωB97M-V_kJ_per_mol": -57.7, "centre": "Si6", "centre's_charge": 2.02, "centre's_neighbours": [{"atoms": "Si6–O5", "group": "O(Si), which leaves", "length_ang": 1.65, "bond_order": 0.67, "charge": -1.02, "hydrogen_bonds_accepted": 0}, {"atoms": "Si6–F7", "group": "F", "length_ang": 1.632, "bond_order": 0.62, "charge": -0.59, "hydrogen_bonds_accepted": 0, "angle_from_the_leaving_atom": 120}, {"atoms": "Si6–F8", "group": "F", "length_ang": 1.704, "bond_order": 0.5, "charge": -0.62, "hydrogen_bonds_accepted": 1, "angle_from_the_leaving_atom": 92}, {"atoms": "Si6–F9", "group": "F", "length_ang": 1.681, "bond_order": 0.53, "charge": -0.64, "hydrogen_bonds_accepted": 0, "angle_from_the_leaving_atom": 94}, {"atoms": "Si6–O14", "group": "OH₂", "length_ang": 1.714, "bond_order": 0.59, "charge": -0.78, "hydrogen_bonds_accepted": 0, "angle_from_the_leaving_atom": 116}], "other_changing_bonds": [{"atoms": "F10–H25", "length_ang": 1.107, "bond_order": 0.44}, {"atoms": "F11–H25", "length_ang": 1.181, "bond_order": 0.38}, {"atoms": "O13–H29", "length_ang": 1.566, "bond_order": 0.18}, {"atoms": "O14–H27", "length_ang": 1.182, "bond_order": 0.44}, {"atoms": "O15–H27", "length_ang": 1.237, "bond_order": 0.39}, {"atoms": "O15–H29", "length_ang": 1.024, "bond_order": 0.66}]}, {"from": "intermediate 1", "to": "intermediate 4", "point": "saddle 6", "what": "Between the two ends of its descents, Si6–O14 forms.", "unstable_mode_per_cm": "90i", "that_mode_mostly_changes": ["Si6–O14"], "free_energy_at_25_C_kJ_per_mol": {"ωB97M-V": -3.3, "PBE0-D3(BJ)": 4.4, "r²SCAN-D4": -7.6, "LC-ωPBE-D3(BJ)": 2.6, "ωB97M-V in C-PCM": 3.1}, "energy_without_thermal_terms_by_ωB97M-V_kJ_per_mol": -74.9, "centre": "Si6", "centre's_charge": 2.03, "centre's_neighbours": [{"atoms": "Si6–O5", "group": "O(Si), which leaves", "length_ang": 1.663, "bond_order": 0.66, "charge": -1.03, "hydrogen_bonds_accepted": 0}, {"atoms": "Si6–F7", "group": "F", "length_ang": 1.631, "bond_order": 0.59, "charge": -0.61, "hydrogen_bonds_accepted": 0, "angle_from_the_leaving_atom": 107}, {"atoms": "Si6–F8", "group": "F", "length_ang": 1.708, "bond_order": 0.5, "charge": -0.6, "hydrogen_bonds_accepted": 1, "angle_from_the_leaving_atom": 89}, {"atoms": "Si6–F9", "group": "F", "length_ang": 1.698, "bond_order": 0.51, "charge": -0.61, "hydrogen_bonds_accepted": 1, "angle_from_the_leaving_atom": 92}, {"atoms": "Si6–F10", "group": "F", "length_ang": 1.647, "bond_order": 0.58, "charge": -0.61, "hydrogen_bonds_accepted": 0, "angle_from_the_leaving_atom": 149}, {"atoms": "Si6–O14", "group": "OH₂", "length_ang": 2.771, "bond_order": 0.08, "charge": -0.74, "hydrogen_bonds_accepted": 1, "angle_from_the_leaving_atom": 75}], "other_imaginary_modes_counted_as_real_per_cm": ["22i"]}], "net_reaction": {"about": "That bond's reaction with the neutral reagent, between separate molecules in the continuum with no explicit water, each at 1 mol/L but for water, which is pure. Against eight measured equilibria, ωB97M-V's net reactions are 28 kJ/mol (109%) too favourable for the four in which HF replaces a borate's OH, and 6 (47%) off on average for the rest. Against the NBS tables (Wagman et al., J. Phys. Chem. Ref. Data 11, Suppl. 2, 1982), ωB97M-V in SMD hydrates a lone HF 14 kJ/mol (43%) too weakly, and a water 4 kJ/mol (16%) too strongly, which by itself makes the side with HF too high.", "smiles": "F + O[Si](O)(O)O[Si](F)(F)F >> F[Si](F)(F)F + O[Si](O)(O)O", "free_energy_at_25_C_kJ_per_mol": {"ωB97M-V": -12.5, "PBE0-D3(BJ)": -11.0, "r²SCAN-D4": -15.7, "LC-ωPBE-D3(BJ)": -8.5, "CCSD(T)": -12.9, "ωB97M-V in C-PCM": -8.7}, "energy_without_thermal_terms_by_ωB97M-V_kJ_per_mol": -4.9}, "other_saddles_or_held_points": {"about": "These are the structures' own B3LYP-D4 energies, with no thermal terms, above the reactants' complex. None is on the paths above.", "list": [{"between": ["intermediate 4", "an adduct"], "is_a_saddle": true, "energy_kJ_per_mol": -14.3, "changing_bonds_ang": ["O–H 1.20", "O–H 1.22"]}, {"between": ["the products' complex", "an adduct"], "is_a_saddle": true, "energy_kJ_per_mol": 1.3, "changing_bonds_ang": ["O–Si 2.80", "F–H 1.03", "O–H 1.36"]}, {"between": ["intermediate 4", "an adduct"], "is_a_saddle": true, "energy_kJ_per_mol": 2.3, "changing_bonds_ang": ["O–H 1.23", "F–H 1.21", "O–H 1.14", "O–H 1.19"]}, {"between": ["intermediate 4", "an adduct"], "is_a_saddle": true, "energy_kJ_per_mol": 9.4, "changing_bonds_ang": ["O–H 1.06", "O–H 1.21", "O–H 1.46", "O–H 1.21"]}, {"between": ["the products' complex", "an adduct"], "is_a_saddle": true, "energy_kJ_per_mol": 15.4, "changing_bonds_ang": ["O–Si 2.99"]}, {"between": ["intermediate 4", "an adduct"], "is_a_saddle": true, "energy_kJ_per_mol": 19.1, "changing_bonds_ang": ["Si–F 2.91", "F–H 1.02", "F–H 1.33"]}, {"between": ["intermediate 4", "an adduct"], "is_a_saddle": true, "energy_kJ_per_mol": 24.6, "changing_bonds_ang": ["Si–F 2.22", "F–H 1.11", "F–H 1.07", "O–H 1.29", "O–H 1.25"]}]}, "starts_in_the_search": 9975, "series": ["Si–OSi(OH)₃, with OH or F on the centre, in which what changes is the number of F groups on the centre", "SiF–OSi(OH)₃, with F or OSi(OH)₃ on the centre, in which what changes is the number of OSi(OH)₃ groups on the centre", "SiF₃ bound to another Si through O, in which what changes is the group that leaves", "SiF₃ bound to a glass's dopant through O, in which what changes is the group that leaves", "MF₃–OM(OH)₃, in which what changes is the element M", "MF₃–OSi(OH)₃, in which what changes is the element M", "SiF₃–OSi(OH)₃ with each etchant"], "structures_ang": {"the separate cluster": ["O -0.281 1.280 1.276", "Si -0.908 -0.029 0.536", "O -2.305 0.234 -0.246", "O -1.263 -1.268 1.523", "O 0.275 -0.456 -0.522", "Si 1.671 -0.263 -1.237", "F 1.926 1.240 -1.670", "F 1.758 -1.148 -2.545", "F 2.882 -0.685 -0.307", "H -0.795 1.749 1.951", "H -2.367 0.950 -0.896", "H -0.592 -1.604 2.136"], "the reactants' complex": ["O 0.238 -1.383 0.332", "Si -1.258 -1.036 0.901", "O -1.250 -1.020 2.517", "O -2.412 -2.066 0.439", "O -1.625 0.473 0.310", "Si -1.200 1.914 -0.170", "F 0.333 2.235 0.074", "F -1.499 2.156 -1.707", "F -2.010 3.031 0.615", "F 0.620 -0.238 -1.936", "F -1.057 -0.766 -3.453", "N 2.808 1.068 -1.031", "O -3.001 -2.172 -2.153", "O 0.452 0.844 3.419", "O 2.321 -0.022 1.565", "H 0.438 -1.031 -0.583", "H -0.641 -0.361 2.953", "H -2.646 -2.121 -0.532", "H -0.304 -0.517 -2.787", "H 1.994 0.634 -1.524", "H -3.845 -1.730 -2.334", "H 2.751 2.089 -1.090", "H 2.770 0.764 -0.033", "H 1.239 0.617 2.869", "H -2.330 -1.653 -2.650", "H 3.686 0.755 -1.458", "H 0.747 0.763 4.338", "H 3.025 -0.585 1.922", "H 1.653 -0.641 1.187"], "saddle 1": ["O -1.693 -0.449 0.649", "Si -0.766 -1.778 0.816", "O 0.393 -1.514 1.918", "O -1.636 -3.085 1.274", "O -0.146 -2.211 -0.634", "Si 0.736 -2.154 -1.954", "F 2.320 -2.151 -1.792", "F 0.203 -1.288 -3.179", "F 0.540 -3.631 -2.580", "F 1.171 0.025 -1.252", "F -0.245 1.732 -1.896", "N -0.864 2.270 0.882", "O 1.575 2.517 2.265", "O -2.604 0.308 -1.716", "O 2.329 0.168 1.091", "H -2.106 -0.252 -0.242", "H 1.134 -0.891 1.697", "H -2.215 -3.015 2.046", "H 0.409 0.953 -1.614", "H -1.174 1.284 0.997", "H -0.684 2.415 -0.123", "H 2.125 3.254 1.961", "H -1.598 2.909 1.201", "H 0.019 2.435 1.422", "H 1.977 1.709 1.863", "H -1.824 0.856 -1.945", "H -2.625 -0.392 -2.386", "H 3.229 -0.192 1.082", "H 2.020 0.169 0.150"], "intermediate 1": ["O -1.190 -3.049 -1.705", "Si -0.353 -1.681 -1.386", "O -0.921 -0.602 -2.451", "O 1.274 -1.933 -1.532", "O -0.547 -1.127 0.129", "Si -0.312 -1.577 1.694", "F -1.533 -2.230 2.553", "F 0.232 -3.118 1.287", "F 1.105 -1.260 2.434", "F -0.518 1.836 -1.729", "F -0.865 -0.019 2.215", "N -2.331 1.430 0.207", "O 0.714 2.223 2.114", "O 1.474 2.086 -0.358", "O 2.923 -0.040 -0.420", "H -0.955 -3.852 -1.215", "H -0.752 0.362 -2.249", "H 1.617 -2.268 -2.375", "H -2.727 2.296 0.589", "H -3.092 0.851 -0.165", "H 1.161 2.170 0.608", "H -1.847 0.909 0.956", "H -1.647 1.651 -0.563", "H 0.140 1.441 2.250", "H 0.153 2.991 2.303", "H 2.052 1.243 -0.414", "H 0.625 1.968 -0.969", "H 2.402 -0.763 -0.842", "H 3.717 0.063 -0.967"], "saddle 2": ["O 0.700 -1.473 -2.169", "Si -0.818 -1.370 -1.578", "O -1.474 -2.812 -1.996", "O -1.627 -0.117 -2.257", "O -0.741 -1.144 0.043", "Si -1.930 -0.883 1.232", "F -0.751 -0.163 2.198", "F -1.968 -2.305 2.037", "F -3.060 -0.007 2.067", "F -1.932 1.348 -0.031", "F -3.127 -1.257 0.111", "N 1.909 -0.756 0.899", "O 1.233 1.699 2.264", "O 0.211 2.308 -0.122", "O 1.803 1.037 -1.926", "H 1.204 -0.626 -2.154", "H -2.375 -2.987 -1.683", "H -1.909 0.552 -1.594", "H 0.919 -0.929 0.607", "H 1.949 0.141 1.415", "H 0.647 2.174 0.765", "H 2.511 -0.710 0.071", "H 2.230 -1.516 1.507", "H 1.519 2.334 2.938", "H 0.454 1.236 2.626", "H 0.779 1.835 -0.788", "H -0.878 1.812 -0.072", "H 1.794 1.510 -2.775", "H 2.728 1.070 -1.632"], "intermediate 2": ["O -0.754 0.646 -2.279", "Si -1.008 -0.731 -1.394", "O -0.086 -1.882 -2.139", "O -2.585 -1.180 -1.446", "O -0.509 -0.398 0.077", "Si -0.957 -0.643 1.742", "F -0.012 -2.087 1.795", "F -2.347 -1.542 1.285", "F -1.356 -0.865 3.375", "F 0.428 0.271 2.228", "F -1.892 0.811 1.731", "N 2.040 -1.957 -0.081", "O 2.234 0.935 0.407", "O -0.973 3.121 0.793", "O 0.681 2.434 -0.994", "H -0.725 0.600 -3.247", "H -0.435 -2.785 -2.194", "H -2.923 -1.391 -0.553", "H 2.848 -2.584 -0.021", "H 1.366 -2.139 0.690", "H -0.005 2.764 -0.280", "H 1.541 -2.093 -0.975", "H 2.341 -0.968 -0.011", "H 1.614 0.740 1.154", "H 3.010 1.364 0.801", "H -1.729 3.619 0.447", "H -1.346 2.275 1.145", "H 0.170 1.790 -1.576", "H 1.368 1.873 -0.478"], "saddle 3": ["O 0.782 -1.433 -2.011", "Si 0.017 -1.815 -0.611", "O 1.269 -1.856 0.449", "O -0.778 -3.226 -0.778", "O -1.055 -0.629 -0.206", "Si -2.331 -0.807 1.166", "F -1.267 -1.941 1.867", "F -3.039 -2.074 0.262", "F -3.455 -0.995 2.397", "F -1.535 0.436 2.029", "F -3.260 0.334 0.358", "N 2.386 0.921 0.578", "O 1.722 1.187 -2.207", "O -0.661 1.623 -1.016", "O 0.110 2.426 1.423", "H 0.318 -1.612 -2.843", "H 1.014 -2.015 1.372", "H -1.699 -3.195 -0.450", "H 1.656 1.511 1.028", "H 2.399 1.136 -0.437", "H -0.410 2.118 -0.191", "H 2.145 -0.078 0.692", "H 3.303 1.110 0.995", "H 2.072 1.531 -3.043", "H 1.549 0.230 -2.345", "H 0.171 1.595 -1.560", "H -0.879 0.469 -0.620", "H -0.023 3.265 1.889", "H -0.521 1.780 1.814"], "intermediate 3": ["O -0.730 0.167 -3.070", "Si -0.798 -0.653 -1.666", "O 0.709 -1.245 -1.522", "O -1.946 -1.799 -1.621", "O -1.139 0.416 -0.423", "Si -2.135 0.223 1.223", "F -0.811 0.971 1.980", "F -1.369 -1.287 1.410", "F -2.977 0.056 2.652", "F -2.800 1.721 0.881", "F -3.341 -0.549 0.308", "N 1.891 0.278 1.590", "O 1.050 -2.372 0.892", "O 0.239 2.545 -0.680", "O 2.437 0.974 -1.135", "H -1.532 0.589 -3.413", "H 0.917 -1.754 -0.693", "H -2.676 -1.623 -0.992", "H 0.939 0.644 1.777", "H 2.526 0.539 2.350", "H 0.333 3.039 0.149", "H 2.238 0.651 0.684", "H 1.827 -0.753 1.510", "H 1.231 -3.312 1.043", "H 0.146 -2.203 1.231", "H 1.131 2.166 -0.866", "H -0.621 1.311 -0.473", "H 3.242 1.107 -1.657", "H 2.018 0.153 -1.469"], "saddle 4": ["O -1.777 0.084 2.332", "Si -0.205 -0.171 1.995", "O 0.360 1.193 1.252", "O 0.495 -0.424 3.450", "O 0.076 -1.473 1.050", "Si 3.049 -1.192 0.067", "F 2.106 -1.771 -1.136", "F 2.484 0.370 -0.346", "F 4.547 -0.874 -0.457", "F 2.862 -0.758 1.637", "F 3.387 -2.746 0.548", "N 0.265 0.563 -2.227", "O -1.247 2.401 -0.635", "O -1.462 -1.422 -1.190", "O -3.078 0.468 -0.042", "H -2.373 0.230 1.556", "H 1.184 1.088 0.738", "H 1.441 -0.639 3.444", "H 1.165 0.478 -1.732", "H -0.241 1.394 -1.864", "H -2.208 -0.857 -0.875", "H -0.318 -0.276 -2.022", "H 0.427 0.652 -3.235", "H -1.350 3.364 -0.601", "H -0.682 2.155 0.135", "H -0.430 -1.540 0.201", "H -1.856 -2.227 -1.558", "H -4.024 0.647 -0.151", "H -2.599 1.282 -0.335"], "the products' complex": ["O -1.848 0.174 2.368", "Si -0.305 -0.217 2.017", "O 0.349 1.085 1.241", "O 0.391 -0.491 3.471", "O -0.149 -1.561 1.108", "Si 3.262 -1.103 0.026", "F 2.265 -1.829 -1.034", "F 2.482 0.381 -0.335", "F 4.656 -0.499 -0.541", "F 2.893 -0.856 1.594", "F 3.973 -2.560 0.401", "N 0.258 0.467 -2.219", "O -1.166 2.390 -0.652", "O -1.595 -1.403 -1.188", "O -3.110 0.573 -0.038", "H -2.435 0.337 1.590", "H 1.172 0.931 0.736", "H 1.326 -0.745 3.478", "H 1.153 0.358 -1.720", "H -0.211 1.327 -1.873", "H -2.312 -0.797 -0.881", "H -0.364 -0.339 -2.001", "H 0.427 0.529 -3.228", "H -1.207 3.357 -0.615", "H -0.620 2.104 0.119", "H -0.624 -1.589 0.240", "H -2.030 -2.181 -1.568", "H -4.044 0.802 -0.158", "H -2.587 1.356 -0.340"], "intermediate 4": ["O -1.691 0.536 -1.979", "Si -1.553 1.057 -0.434", "O -1.649 2.701 -0.433", "O -2.799 0.397 0.421", "O -0.206 0.551 0.271", "Si 1.157 1.177 1.102", "F 0.474 2.694 1.400", "F 2.594 1.579 1.884", "F 1.847 1.719 -0.377", "F -0.773 -2.813 -0.351", "F 0.562 0.546 2.578", "N -1.387 -1.429 2.112", "O 0.982 0.546 -2.680", "O 1.979 -0.527 0.810", "O 1.200 -1.780 -1.398", "H -0.840 0.557 -2.471", "H -1.082 3.117 0.241", "H -3.716 0.552 0.150", "H -0.622 -0.788 2.395", "H -1.049 -2.062 1.369", "H -1.726 -1.969 2.914", "H 1.381 1.075 -1.952", "H -2.147 -0.854 1.707", "H 1.475 0.767 -3.485", "H 1.100 -1.002 -2.016", "H 2.947 -0.525 0.887", "H -0.001 -2.394 -0.816", "H 1.807 -2.409 -1.820", "H 1.738 -1.021 -0.026"], "held point 1": ["O -1.671 1.680 -2.826", "Si -0.604 1.034 -1.787", "O -0.722 1.839 -0.361", "O 0.871 1.022 -2.438", "O -1.044 -0.485 -1.344", "Si -1.483 -1.986 -1.559", "F -2.839 -2.068 -2.382", "F -1.761 -2.716 -0.184", "F -0.430 -2.839 -2.377", "F 0.091 -1.413 2.441", "F 1.553 0.082 3.413", "N -1.889 0.271 1.776", "O 1.775 1.715 1.232", "O 1.386 -2.244 0.186", "O 2.684 0.120 -0.737", "H -1.553 1.572 -3.782", "H -0.803 2.806 -0.362", "H 1.629 0.677 -1.883", "H -2.717 -0.210 1.409", "H -1.144 -0.432 2.026", "H -1.523 0.923 1.058", "H 0.873 1.775 0.865", "H -2.158 0.799 2.613", "H 1.688 1.180 2.050", "H 0.887 -0.626 2.990", "H 0.912 -1.934 0.987", "H 1.865 -1.456 -0.143", "H 3.635 0.189 -0.912", "H 2.492 0.723 0.033"], "saddle 5": ["O -1.865 1.942 -2.758", "Si -0.779 1.238 -1.773", "O -0.793 2.088 -0.357", "O 0.682 1.289 -2.499", "O -1.196 -0.255 -1.318", "Si -0.686 -1.812 -1.118", "F -1.568 -3.041 -1.731", "F -1.569 -1.976 0.330", "F 0.252 -1.812 -2.514", "F 0.903 -2.226 2.324", "F 0.682 -0.094 3.125", "N -1.717 0.425 1.839", "O 1.673 1.408 1.119", "O 0.763 -2.013 -0.225", "O 2.394 -0.296 -0.676", "H -1.890 1.704 -3.697", "H -0.810 3.057 -0.379", "H 1.417 0.789 -2.094", "H -1.883 -0.466 1.341", "H -0.887 0.302 2.457", "H -1.509 1.160 1.140", "H 0.858 1.762 0.712", "H -2.540 0.682 2.391", "H 1.358 0.892 1.899", "H 0.805 -1.202 2.735", "H 0.724 -2.127 0.772", "H 1.630 -1.246 -0.463", "H 3.331 -0.552 -0.657", "H 2.221 0.381 0.071"], "saddle 6": ["O -2.530 0.891 -0.030", "Si -1.715 -0.503 0.200", "O -2.732 -1.651 -0.344", "O -1.333 -0.732 1.795", "O -0.283 -0.459 -0.544", "Si 1.180 -1.194 -0.831", "F 1.107 -1.805 -2.341", "F 1.802 0.319 -1.322", "F 0.666 -2.621 -0.067", "F 2.706 -1.557 -0.327", "F -0.896 3.043 -0.351", "N 1.427 2.452 1.233", "O 0.251 2.251 -2.268", "O 1.350 -0.258 1.770", "O -1.599 -4.113 -0.428", "H -2.007 1.719 -0.074", "H -2.403 -2.587 -0.377", "H -2.030 -0.702 2.466", "H 0.541 2.693 0.755", "H 2.211 2.652 0.601", "H 1.526 3.024 2.079", "H 0.846 1.525 -1.951", "H 1.432 1.431 1.487", "H 0.830 2.927 -2.657", "H -0.383 2.722 -1.233", "H 1.947 -0.706 2.387", "H 0.436 -0.484 2.051", "H -0.691 -3.754 -0.373", "H -1.655 -4.523 -1.306"]}, "run_times": ["search by a learned potential (OrbMol-v2) plus a model of solvation (29 atoms): 1,057 s on 32 vCPUs (AMD EPYC).", "convergence of saddles, with the descents to their ends, by B3LYP-D4 in C-PCM water, in PySCF, 14 runs (29 atoms): 387 to 1,204 s each on 16 vCPUs (AMD EPYC, Intel Xeon).", "relaxation of the lowest candidates by B3LYP-D4 in C-PCM water, in PySCF, 10 runs (29 atoms): 61 to 847 s each on 16 vCPUs (AMD EPYC, Intel Xeon).", "vibrations by B3LYP-D4 in C-PCM water, in PySCF, 14 runs (29 atoms): 590 to 1,148 s each on 32 vCPUs (AMD EPYC, Intel Xeon).", "def2-TZVPD single points in PySCF, in four functionals in SMD water, and in ωB97M-V also in C-PCM and a vacuum, 19 runs (29 atoms): 756 to 1,286 s each on 8 vCPUs (AMD EPYC, Intel Xeon).", "search by a learned potential (OrbMol-v2) plus a model of solvation, 3 runs (12 to 17 atoms): 83 to 483 s each on 16 vCPUs (AMD EPYC, Intel Xeon).", "relaxation of the lowest candidates by B3LYP-D4 in C-PCM water, in PySCF, 7 runs (2 to 17 atoms): 12 to 435 s each on 4 vCPUs (AMD EPYC, Intel Xeon).", "vibrations by B3LYP-D4 in C-PCM water, in PySCF, 3 runs (12 to 17 atoms): 113 to 161 s each on 16 vCPUs (AMD EPYC).", "def2-TZVPD single points in PySCF, in four functionals in SMD water, and in ωB97M-V also in C-PCM and a vacuum, 6 runs (2 to 17 atoms): 11 to 238 s each on 4 vCPUs (AMD EPYC, Intel Xeon).", "search by a learned potential (OrbMol-v2) plus a model of solvation, 3 runs (2 to 9 atoms): 11 to 208 s each on 4 vCPUs (AMD EPYC, Intel Xeon).", "vibrations by B3LYP-D4 in C-PCM water, in PySCF, 3 runs (2 to 9 atoms): 7 to 62 s each on 4 vCPUs (AMD EPYC)."]}